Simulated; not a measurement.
{"formula": "Cu2ZnSnS4", "space_group": "I-4", "property": "Bader charges", "method": {"name": "r²SCAN, with Bader's analysis of the density", "program": "our DFT code", "known_error": "In our tests on over 100 crystals, our DFT code's and VASP's mean charges of an element differed by 0.01 e in the median, and by about 0.3 e at most, in perchlorates, where our DFT code's match a calculation with all the electrons."}, "notes": ["A Bader charge is not an oxidation state: in a salt it's usually smaller, and in an alloy it also counts how the atoms share the space.", "Our own script averages the atoms' charges, and gives any maximum of the density on a bond between two like atoms of a non-metal or metalloid to those atoms.", "The values leave out spin–orbit coupling.", "The remaining notes are on the crystal's structure and ground state.", "r²SCAN puts Cu's and Ag's filled d levels too high, so such a compound's gap is typically 0.6 to 1.1 eV too narrow, and can close."], "values": {"mean_charges_e": {"Cu": 0.54, "Zn": 0.94, "Sn": 1.53, "S": -0.89}, "mean_basin_volumes_Å3": {"Cu": 13.9, "Zn": 13.1, "Sn": 18.6, "S": 24.8}}, "structure": {"cell": {"a": 5.414, "c": 10.821}, "sites": [["Cu", "2a", 0, 0, 0], ["Cu", "2c", 0, 0.5, 0.25], ["Zn", "2b", 0, 0, 0.5], ["Sn", "2d", 0, 0.5, 0.75], ["S", "8g", 0.2423, 0.2642, 0.3791]], "relaxed_in": "r²SCAN", "starting_structure": "a measured one from the Crystallography Open Database"}, "ground_state": {"method": "r²SCAN", "program": "our DFT code", "energy_above_hull_meV_per_atom": 2, "magnetic_order": "none"}, "run_times": {"this_property": ["Our DFT code, r²SCAN single point with Bader charges (8 atoms, 245 k-points): 17 s on 4 vCPUs (AMD EPYC)."]}}